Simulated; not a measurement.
{"material": "amorphous SiO₂/largely crystalline HfO₂ with an oxide layer of 75% Sn and 25% Ga", "family": "dipole layers between amorphous silica and largely crystalline hafnia", "design": {"dopant": "Sn", "codopant": "Ga", "share": 25}, "added_cations_1e14_per_cm2": {"Ga": 1.81, "Sn": 5.44}, "method": "Learned potentials made this structure. NEP89 quenched the two films, and PET-MAD relaxed them, and then, with every mass set to 25 u, melted the middle of the stack at 5000 K, held it at 3200 K for 4.5 ps, cooled it to 1400 K in 9 ps and then to 100 K, and relaxed it. r²SCAN at 500 eV (PAW, Γ point, dipole correction) then relaxed it for up to 12 steps, towards 0.12 eV/Å. Atoms tagged 0 stayed where the potentials put them, and those tagged 2 moved as one body. The undoped stacks' and crystalline oxides' values were calculated beforehand in the DFT code, with the same PAW files. A threshold shift is the vacuum step of a blank, which is the same stack with a layer of HfO₂, less this stack's.", "check_against_measurements": "This method missed its check: for six elements, differences between mean shifts were 0.32 V off, where 0.25 was allowed and predicting no change gives 0.44. That supports a large change's direction, and not its size. The other quantities are unchecked. No measured shift was compared for Ga. No measured shift was compared for Sn.", "limits": "There is no silicon channel, gate metal or fixed charge, and the layer was put at the interface by hand. The potentials have no explicit long-range electrostatics. PET-MAD's energies favour large dipoles more than r²SCAN's do, so it probably exaggerates differences between layers. The slab's free faces can set its gap. The melt's height is fixed by an assumed volume for each oxide, which the added thickness mostly repeats.", "note": "This is one small glass. Its step scatters from glass to glass by 0.6 to 1.2 V, depending on the layer, so only the mean of many is a prediction. A state's shares are as the DFT code divides it among the atoms, and another division would give other shares.", "zero_of_the_shifts": "The blank only adds HfO₂ to HfO₂, which should shift nothing, yet its vacuum step lies 0.26 ± 0.05 V from that of the stack with no layer, for an unknown cause. So the zero of these shifts is unsure by about that much, and those from the blank were mostly more negative than the measured ones.", "threshold_shift_of_all_cells_V": {"mean": 0.114, "standard_error": 0.069, "cells": 120, "mean_from_the_stack_with_no_layer": 0.375}, "r2SCAN": {"vacuum_step_hafnia_less_silica_eV": -1.766, "slab_gap_eV": 3.132, "highest_filled_state_shares": {"O": 0.95, "Si": 0.01, "Hf": 0.01, "Sn": 0.02, "Ga": 0.02}, "lowest_empty_state_shares": {"O": 0.58, "Si": 0.03, "Hf": 0.05, "Sn": 0.29, "Ga": 0.05}, "threshold_shift_V": 0.178, "largest_force_left_eV_per_angstrom": 0.111, "dopants": {"Ga": {"effective_coordination_number": 3.74, "oxygen_bond_angstrom": 1.848, "share_of_its_oxygens_on_Si": 0.25, "share_of_its_oxygens_on_Hf": 0.25}, "Sn": {"effective_coordination_number": 4.83, "oxygen_bond_angstrom": 2.02, "share_of_its_oxygens_on_Si": 0.46, "share_of_its_oxygens_on_Hf": 0.33}}, "Si_O_Si_bridges": 40, "oxygens_on_one_Si": 16, "O_O_bonds": 0}, "structure_from_the_learned_potentials": {"cell_angstrom": [10.5, 10.5, 29.0], "elements": "O Si O O Si O O O O O O O Si Si O O Si Si O O Si O O O O O O Si Si O Si Si O Si Si Si O Si O O O Si Si O O O O O Si Si O O Si Si O O O O O O Si O O O O Si O O O O Si O O O O Hf O O Hf O O O O O O O Hf O O O O O O Hf O O O O Hf O O O Hf Hf O O Hf Hf O O O O O O O O Hf O Hf O Hf Hf O Hf O Hf O Hf O Hf Hf O Hf O O Hf O Hf Hf O O Hf O Hf O O O Sn Ga Sn O O O O O Ga O Sn O Sn Sn O Sn O O O O", "tags": "11101010001001110000010010011111101100010101111100010010000101001011001012222211221111222121212211221211112221111112122212222121211121212221121111111111111111111111111", "positions_angstrom": [[2.017, 5.433, 10.025], [1.964, 6.508, 11.24], [0.023, 1.189, 9.958], [10.174, 3.996, 5.276], [10.46, 2.803, 16.488], [6.128, 1.006, 5.754], [5.848, 1.959, 10.256], [4.032, 7.667, 8.378], [0.287, 7.834, 7.592], [8.171, 8.088, 7.942], [6.542, 9.299, 12.007], [9.475, 1.37, 5.668], [5.433, 10.312, 6.649], [2.859, 4.154, 9.507], [9.652, 9.085, 9.91], [0.204, 2.696, 12.076], [9.619, 8.668, 8.342], [2.504, 10.096, 6.91], [2.319, 4.42, 5.655], [2.261, 8.677, 6.108], [0.765, 8.012, 6.048], [7.283, 6.924, 10.101], [1.303, 0.606, 6.537], [10.314, 9.224, 5.437], [10.137, 6.081, 14.398], [5.412, 8.695, 6.331], [7.575, 3.194, 5.578], [0.18, 7.305, 13.431], [5.098, 8.573, 11.801], [4.164, 4.023, 10.401], [6.658, 6.113, 11.353], [9.301, 0.171, 10.242], [10.092, 3.937, 9.844], [4.936, 7.294, 7.074], [5.443, 3.326, 11.038], [0.435, 2.678, 10.465], [6.409, 2.52, 7.881], [6.594, 1.3, 8.942], [6.242, 6.45, 7.521], [1.928, 2.863, 9.819], [8.523, 5.543, 8.5], [6.869, 6.341, 14.274], [10.264, 0.127, 6.321], [8.009, 0.825, 9.527], [9.066, 0.161, 11.857], [4.199, 8.625, 13.136], [5.086, 2.97, 12.585], [5.288, 6.961, 11.513], [9.132, 2.937, 5.985], [0.816, 5.0, 5.909], [6.099, 10.469, 8.131], [2.31, 7.898, 10.438], [6.217, 2.586, 6.255], [9.75, 4.507, 8.374], [2.236, 0.181, 16.516], [9.269, 3.171, 7.589], [0.504, 5.069, 7.507], [4.152, 6.164, 6.197], [0.719, 6.55, 5.344], [4.442, 9.277, 10.464], [3.755, 4.588, 6.428], [6.932, 7.955, 14.648], [2.544, 9.824, 8.502], [3.454, 4.271, 7.991], [7.443, 5.604, 15.587], [7.463, 6.754, 8.513], [2.927, 5.974, 12.454], [3.772, 2.094, 15.022], [3.888, 0.28, 6.508], [4.923, 3.544, 5.929], [3.312, 8.688, 9.445], [9.679, 10.195, 7.784], [2.492, 2.652, 18.556], [2.66, 2.454, 21.704], [10.434, 2.446, 21.898], [4.064, 7.696, 22.194], [2.692, 0.698, 23.655], [7.944, 0.698, 23.655], [7.123, 4.068, 16.949], [10.177, 4.135, 20.043], [10.428, 5.943, 21.903], [7.938, 4.197, 23.669], [6.757, 7.758, 19.952], [9.699, 6.334, 17.944], [5.112, 3.751, 17.64], [4.303, 7.667, 20.123], [9.311, 4.193, 22.194], [2.688, 4.195, 23.664], [0.253, 0.691, 23.713], [9.108, 9.54, 18.281], [2.651, 5.94, 21.706], [7.366, 2.979, 18.885], [7.901, 5.941, 21.708], [5.44, 6.04, 19.614], [7.911, 2.457, 21.708], [10.435, 9.441, 21.895], [4.308, 0.712, 20.052], [4.898, 1.26, 17.645], [1.402, 2.446, 23.286], [7.941, 7.694, 23.659], [7.026, 5.77, 18.301], [5.499, 7.701, 23.724], [3.076, 4.476, 17.42], [3.021, 0.669, 18.205], [5.922, 10.26, 14.984], [4.173, 6.157, 18.021], [4.064, 4.197, 22.193], [6.653, 2.449, 23.291], [5.18, 9.445, 21.902], [3.914, 9.308, 18.224], [9.652, 0.902, 20.085], [1.379, 8.007, 18.973], [9.54, 7.672, 20.096], [1.142, 3.928, 16.628], [5.281, 5.898, 14.076], [0.249, 7.694, 23.718], [0.761, 2.392, 19.754], [5.504, 0.697, 23.716], [9.316, 7.692, 22.191], [5.497, 4.197, 23.722], [8.289, 1.094, 18.429], [4.07, 0.699, 22.19], [2.689, 7.694, 23.661], [6.648, 5.946, 23.294], [5.185, 2.45, 21.901], [5.495, 2.429, 19.34], [5.177, 5.949, 21.907], [0.099, 9.452, 19.642], [2.658, 9.444, 21.705], [0.005, 5.626, 16.221], [8.044, 7.604, 18.476], [8.64, 0.574, 14.339], [1.401, 9.441, 23.286], [6.556, 4.528, 11.01], [7.91, 9.444, 21.706], [0.406, 6.001, 19.646], [0.247, 4.193, 23.72], [9.321, 0.693, 22.188], [6.651, 9.446, 23.288], [3.279, 4.936, 15.321], [6.485, 8.68, 17.604], [1.397, 5.941, 23.29], [6.754, 0.479, 19.474], [5.457, 9.369, 19.56], [1.769, 6.418, 16.685], [9.22, 3.873, 16.391], [7.501, 6.2, 12.773], [4.508, 3.929, 14.171], [2.204, 1.023, 14.919], [3.385, 7.065, 14.08], [0.388, 1.961, 15.191], [4.756, 4.191, 20.141], [9.544, 8.435, 13.422], [1.533, 0.398, 13.401], [6.144, 3.334, 15.215], [5.718, 8.704, 15.904], [1.509, 0.412, 19.538], [2.925, 7.693, 17.652], [1.968, 5.157, 18.986], [7.901, 9.514, 13.379], [5.665, 1.478, 15.802], [1.541, 7.805, 14.178], [10.23, 1.148, 13.256], [4.03, 7.912, 15.869], [7.482, 1.768, 16.726], [10.258, 2.016, 17.909], [0.502, 6.751, 11.921]]}, "structure_after_r2SCAN": {"cell_angstrom": [10.5, 10.5, 29.0], "elements": "O Si O O Si O O O O O O O Si Si O O Si Si O O Si O O O O O O Si Si O Si Si O Si Si Si O Si O O O Si Si O O O O O Si Si O O Si Si O O O O O O Si O O O O Si O O O O Si O O O O Hf O O Hf O O O O O O O Hf O O O O O O Hf O O O O Hf O O O Hf Hf O O Hf Hf O O O O O O O O Hf O Hf O Hf Hf O Hf O Hf O Hf O Hf Hf O Hf O O Hf O Hf Hf O O Hf O Hf O O O Sn Ga Sn O O O O O Ga O Sn O Sn Sn O Sn O O O O", "tags": "11101010001001110000010010011111101100010101111100010010000101001011001012222211221111222121212211221211112221111112122212222121211121212221121111111111111111111111111", "positions_angstrom": [[2.027, 5.447, 9.985], [1.969, 6.522, 11.186], [0.05, 1.216, 9.929], [10.174, 3.996, 5.276], [10.453, 2.989, 16.298], [6.128, 1.006, 5.754], [5.87, 1.975, 10.261], [4.032, 7.667, 8.378], [0.287, 7.834, 7.592], [8.171, 8.088, 7.942], [6.558, 9.355, 11.89], [9.475, 1.37, 5.668], [5.433, 10.312, 6.649], [2.874, 4.165, 9.495], [9.658, 9.111, 9.909], [0.222, 2.753, 12.046], [9.619, 8.668, 8.342], [2.504, 10.096, 6.91], [2.319, 4.42, 5.655], [2.261, 8.677, 6.108], [0.765, 8.012, 6.048], [7.299, 6.961, 10.089], [1.303, 0.606, 6.537], [10.314, 9.224, 5.437], [10.11, 6.216, 14.249], [5.412, 8.695, 6.331], [7.575, 3.194, 5.578], [0.158, 7.411, 13.266], [5.11, 8.636, 11.723], [4.184, 4.064, 10.386], [6.646, 6.162, 11.321], [9.318, 0.206, 10.186], [10.106, 3.954, 9.84], [4.936, 7.294, 7.074], [5.463, 3.358, 11.005], [0.458, 2.702, 10.441], [6.409, 2.52, 7.881], [6.594, 1.3, 8.942], [6.242, 6.45, 7.521], [1.954, 2.874, 9.816], [8.523, 5.543, 8.5], [6.863, 6.52, 14.196], [10.264, 0.127, 6.321], [8.028, 0.856, 9.477], [9.031, 0.277, 11.795], [4.224, 8.714, 13.063], [5.091, 3.011, 12.549], [5.274, 7.014, 11.448], [9.132, 2.937, 5.985], [0.816, 5.0, 5.909], [6.099, 10.469, 8.131], [2.343, 7.92, 10.438], [6.217, 2.586, 6.255], [9.75, 4.507, 8.374], [2.205, 0.322, 16.346], [9.269, 3.171, 7.589], [0.504, 5.069, 7.507], [4.152, 6.164, 6.197], [0.719, 6.55, 5.344], [4.448, 9.341, 10.402], [3.755, 4.588, 6.428], [6.92, 8.144, 14.532], [2.544, 9.824, 8.502], [3.454, 4.271, 7.991], [7.48, 5.841, 15.513], [7.463, 6.754, 8.513], [2.917, 5.998, 12.425], [3.729, 2.312, 14.906], [3.888, 0.28, 6.508], [4.923, 3.544, 5.929], [3.32, 8.702, 9.424], [9.679, 10.195, 7.784], [2.479, 2.86, 18.365], [2.611, 2.681, 21.487], [10.385, 2.672, 21.682], [4.015, 7.922, 21.977], [2.643, 0.924, 23.438], [7.895, 0.924, 23.439], [7.113, 4.265, 16.784], [10.122, 4.349, 19.842], [10.379, 6.169, 21.686], [7.889, 4.423, 23.453], [6.737, 7.992, 19.745], [9.658, 6.547, 17.751], [5.096, 3.934, 17.459], [4.274, 7.886, 19.916], [9.262, 4.419, 21.978], [2.639, 4.421, 23.448], [0.204, 0.918, 23.497], [9.086, 9.752, 18.066], [2.602, 6.167, 21.49], [7.358, 3.177, 18.677], [7.852, 6.167, 21.492], [5.418, 6.254, 19.431], [7.862, 2.683, 21.492], [10.385, 9.667, 21.678], [4.281, 0.932, 19.847], [4.877, 1.448, 17.457], [1.352, 2.672, 23.07], [7.892, 7.92, 23.443], [6.993, 5.97, 18.145], [5.45, 7.927, 23.507], [3.058, 4.658, 17.254], [2.993, 0.877, 18.01], [5.863, 10.482, 14.782], [4.136, 6.349, 17.855], [4.015, 4.423, 21.977], [6.604, 2.675, 23.074], [5.131, 9.672, 21.686], [3.866, 9.514, 18.056], [9.613, 1.114, 19.878], [1.338, 8.216, 18.789], [9.494, 7.9, 19.888], [1.136, 4.109, 16.428], [5.285, 6.072, 14.017], [0.2, 7.92, 23.502], [0.736, 2.614, 19.552], [5.455, 0.923, 23.5], [9.267, 7.918, 21.974], [5.448, 4.423, 23.506], [8.267, 1.276, 18.212], [4.021, 0.925, 21.974], [2.64, 7.92, 23.445], [6.599, 6.172, 23.078], [5.136, 2.676, 21.684], [5.483, 2.635, 19.148], [5.128, 6.175, 21.691], [0.059, 9.676, 19.437], [2.609, 9.67, 21.489], [-0.01, 5.806, 16.064], [7.998, 7.81, 18.259], [8.679, 0.601, 14.305], [1.351, 9.668, 23.07], [6.566, 4.571, 10.996], [7.861, 9.67, 21.49], [0.349, 6.217, 19.453], [0.197, 4.419, 23.504], [9.272, 0.919, 21.972], [6.602, 9.672, 23.072], [3.264, 5.135, 15.185], [6.441, 8.913, 17.404], [1.348, 6.167, 23.074], [6.731, 0.699, 19.277], [5.439, 9.593, 19.35], [1.742, 6.641, 16.488], [9.206, 4.04, 16.208], [7.503, 6.298, 12.718], [4.471, 4.127, 14.011], [2.224, 1.172, 14.761], [3.342, 7.194, 14.001], [0.387, 2.111, 15.031], [4.717, 4.409, 19.933], [9.521, 8.53, 13.228], [1.551, 0.473, 13.276], [6.117, 3.56, 15.057], [5.652, 8.933, 15.71], [1.472, 0.635, 19.34], [2.897, 7.884, 17.502], [1.892, 5.358, 18.774], [7.897, 9.631, 13.257], [5.639, 1.696, 15.623], [1.515, 7.956, 13.978], [10.237, 1.204, 13.194], [3.986, 8.12, 15.735], [7.46, 1.947, 16.514], [10.246, 2.214, 17.722], [0.484, 6.766, 11.8]]}, "run_times": ["melt and quench of 2 cells with the learned potential PET-MAD, 64 runs (167 atoms): 2,105 to 6,058 s each on 4 vCPUs (AMD EPYC, Intel Xeon).", "r²SCAN relaxation, 128 runs (167 atoms): 113 to 1,350 s each on 16 vCPUs (AMD EPYC, Intel Xeon).", "HSE06 single point, 4 runs (167 atoms): 551 to 1,048 s each on 16 vCPUs (Intel Xeon)."]}